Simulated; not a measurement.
{"formula": "K2NaLiSe2", "space_group": "Ibam", "property": "refractive index and optical absorption", "method": {"name": "r²SCAN+rVV10 by independent particles, moved to HSE06's gap, without excitons, local fields, phonons or spin–orbit coupling", "program": "dft", "known_error": "In our tests on 54 crystals with direct gaps over 1.2 eV, it missed the refractive index measured below the gap by 3% on average, while Abbe numbers were about a quarter too high, and absorption near the edge was often only half the measured."}, "notes": ["The onsets share the error of HSE06's gap. In our tests on 150 semiconductors to which it gave 1 to 4 eV, HSE06 missed the measured gap by 0.3 eV on average, and was up to about 1 eV too narrow in ionic ones.", "The remaining notes are on the crystal's structure and ground state.", "The gap in r²SCAN+rVV10 is typically 20 to 30% too narrow, by our tests."], "caution": "Some of these results are doubtful; see the notes after them.", "values": {"refractive_index_at_long_wavelengths": 1.95, "electronic_permittivity": 3.79, "refractive_index_at_589_nm": 2.03, "refractive_index_at_589_nm_by_polarisation": {"along a": 2.03, "along b": 2.05, "along c": 2.02}, "birefringence_at_long_wavelengths": 0.021, "birefringence_at_589_nm": 0.025, "abbe_number": 15, "onset_of_direct_absorption_at_1_per_μm_eV": 3.36, "onset_above_band_gap_eV": 0.05, "onset_of_direct_absorption_at_10_per_μm_eV": 4.22, "direct_absorption_at_589_nm_per_μm": 0, "efficiency_of_an_ideal_solar_cell_0.5_μm_thick_by_direct_absorption_percent": 1.9}, "structure": {"cell": {"a": 6.558, "b": 14.719, "c": 6.501}, "sites": [["K", "8j", 0.2491, 0.3274, 0], ["Na", "4a", 0, 0, 0.25], ["Li", "4b", 0.5, 0, 0.25], ["Se", "8j", 0.2296, 0.6032, 0]], "relaxed_in": "r²SCAN+rVV10", "starting_structure": "a calculated one from the Alexandria database"}, "ground_state": {"method": "r²SCAN+rVV10", "program": "dft", "energy_above_hull_meV_per_atom": 17, "magnetic_order": "none"}, "notes_on_the_results": {"notes": ["Every transition is moved up by 0.38 eV, which makes the least direct gap 3.32 eV, as in HSE06. That is also its band gap, to within 0.02 eV.", "The transition across r²SCAN+rVV10's least direct gap, at Γ, is allowed: its Kane energy 2|p|²/m is 4.90 eV, as a mean over polarisations (7.5 along a, 0.00 along b and 7.2 along c). That is summed over the 2 transitions within about 0.03 eV of the lowest.", "Some polarisation reaches 1 per μm at 3.34 eV, and at 3.55 eV all of them do, a spread of 0.21 eV. By axis, it is first reached at 3.34 eV along a, 3.55 eV along b and 3.34 eV along c.", "Up to 10 eV, the mean ε₂, smoothed by 0.1 eV, has peaks of 7.8 at 5.6 eV and 6.4 at 6.3 eV.", "Spin–orbit coupling, which is left out, narrows the least direct gap by 0.13 eV, and may move the onsets by as much."]}, "run_times": {"this_property": ["HSE06 single point with band energies (12 atoms, 32 k-points, bands at 3 k-points): 20 s on 16 vCPUs (Intel Xeon).", "r²SCAN+rVV10 single point with independent-particle optics (12 atoms, 72 k-points, 36-point k-mesh for the optics, 119 bands, k·p interpolation between the k-points): 60 s on 4 vCPUs (Intel Xeon).", "r²SCAN+rVV10 single point with independent-particle optics (12 atoms, 72 k-points, 1 k-point for the optics, 25 empty bands): 46 s on 4 vCPUs (Intel Xeon).", "Together these used 12 vCPU-minutes."]}}